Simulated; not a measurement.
{"formula": "Ba2LaAg5S6", "space_group": "C2/m", "property": "point defect", "of": {"defect": "Ag on Ba's site"}, "method": {"name": "DD-RSH-CAM supercell at one k-point, with the atoms held where r²SCAN left them after a search in PBEsol, and corrected for its size", "program": "VASP 6.6.1, with our DFT code for the band gap and the permittivities, and pydefect 0.10.1 for the correction"}, "notes": ["Charges from +1 to −3 were calculated, in a supercell of 56 atoms whose images lie 9.5 Å apart. There, at one mean-value k-point, away from Γ, VASP relaxed 17 defect structures with PBEsol, and then, with r²SCAN, the best at each charge that the defect held. A relaxation stops, often at its first step in the second functional, once it is predicted to gain under 4 meV more in the first or 8 meV in the second, and that gain is counted. One that runs out of steps may have up to 50 meV left. The size correction (after Kumagai and Oba) uses a static permittivity of 13.2 to 14.9 by axis.", "The remaining notes are on the crystal's structure and ground state.", "r²SCAN puts Cu's and Ag's filled d levels too high, so such a compound's gap is typically 0.6 to 1.1 eV too narrow, and can close."], "caution": "Some of these results are doubtful; see the notes after them.", "structure": {"cell": {"a": 14.033, "b": 4.266, "c": 11.261, "beta": 94.75}, "sites": [["Ag", "2a", 0, 0, 0], ["Ag", "4i", 0.0195, 0, 0.2533], ["Ag", "4i", 0.3563, 0, 0.0358], ["Ba", "4i", 0.251, 0, 0.709], ["La", "2d", 0, 0.5, 0.5], ["S", "4i", 0.1322, 0, 0.4477], ["S", "4i", 0.1581, 0, 0.0996], ["S", "4i", 0.414, 0, 0.2574]], "relaxed_in": "r²SCAN", "starting_structure": "a measured one from the Crystallography Open Database"}, "values": {"stable_charges": null, "transition_levels": null}, "ground_state": {"method": "r²SCAN", "program": "our DFT code", "energy_above_hull_meV_per_atom": 0, "magnetic_order": "none"}, "notes_on_the_results": {"notes": ["VASP then ran DD-RSH-CAM on five of the defect's structures and on the perfect cell, with the atoms held. Those are the states that were stable in r²SCAN or might become so, with any other spin that lay lowest in PBEsol but that neither of the two could hold, and the hybrid hasn't tested any other charge. The valence-band top is the perfect cell's highest level, moved by r²SCAN's step from its k-point to the true top, and the gap of 2.7 eV is DD-RSH-CAM's by our DFT code. DD-RSH-CAM's share of exact exchange falls from 100% at short range to 16% at long range, which is the inverse of the crystal's electronic permittivity, and is half way between at 0.4 Å.", "Its levels in DD-RSH-CAM aren't settled, since at a charge of 0 a carrier has a wide orbital, which in so small a cell gains up to 0.3 eV too much by exchange with itself.", "Counting from the valence-band top, the study from r²SCAN's energies, in HSE06's gap of 2.3 eV, has (0/−1) shallow, about 0.064 eV from the valence-band top by a hydrogen-like model.", "These further numbers aren't settled. By DD-RSH-CAM's own states, at +1, 0, −1, −2 and −3, (+1/0) lies 0.26 eV above the valence-band top, and (0/−1) lies 0.33 eV above the valence-band top. The energy of so spread a hole depends on the cell. At its one k-point, the perfect crystal's highest filled level lies 0.10 eV below the valence-band top, and the hole gains up to 0.26 eV by exchange with itself."], "on_the_method": {"known_error": "This sort of defect wasn't checked systematically, but donors' levels deeper than 0.1 eV were 0.4 eV from measured ones on average, and anion vacancies' 0.2 eV."}}, "run_times": {"this_property": ["Our DFT code, r²SCAN DFPT permittivity and Born charges with their ground state (14 atoms, 60 k-points, further k-points of its own for the field's response): 61 s on 16 vCPUs (AMD EPYC).", "Our DFT code, RPA@r²SCAN dielectric matrix at one q-point with its ground state (14 atoms, 3 k-points, 1,401 empty bands, 150 eV screening cutoff): 37 s on 16 vCPUs (AMD EPYC).", "Our DFT code, DD-RSH-CAM single point (14 atoms, 36 k-points): 2.0 min on 16 vCPUs (AMD EPYC).", "Our DFT code, DD-RSH-CAM's screened stand-in single point with band energies (14 atoms, 36 k-points, bands at 2 k-points): 3.7 min on 16 vCPUs (AMD EPYC).", "Our DFT code, r²SCAN single point (14 atoms, 36 k-points): 9 s on 4 vCPUs (AMD EPYC 9R45).", "Our DFT code, HSE06 single point with band energies (14 atoms, 36 k-points, bands at 2 k-points): 2.4 min on 16 vCPUs (AMD EPYC).", "Our DFT code, r²SCAN single point with band energies (14 atoms, 60 k-points, bands at 4 k-points): 10 s on 4 vCPUs (AMD EPYC).", "Our DFT code, r²SCAN DFPT Γ-point phonons, permittivity and Born charges with their ground state (14 atoms, 60 k-points, further k-points of its own for the field's response): 69 s on 16 vCPUs (AMD EPYC).", "pydefect, finite-size charge corrections, 22 runs: 2 to 3 s each on 4 vCPUs (AMD EPYC), summing to 48 s.", "Its runs, timed or not, include those on the perfect crystal, and the semilocal search for the defect's structures."]}}